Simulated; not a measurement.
{"step": "Hf(NH2)I* → HfI* + NH2*", "face": "HfN(100)", "about": "Part of a network of reactions for the thermal atomic layer deposition of HfN on itself. The slab was cut from the crystal at rev-vdW-DF2's lattice (a = 4.529 Å), and is 6.9 Å thick, with its lowest 50% of atoms held and Hf and N outermost. In rev-vdW-DF2 it had the lowest surface energy of 6 endings with the film's own formula, of 6 low-index faces that aren't polar, each in its smallest cell. In rev-vdW-DF2's tests of this slab with Cl, CO and an adatom, a finer k-mesh than the energies' moved an energy of adsorption by up to 0.02 eV (1.1%), a wider cell (where the site was the same) by 0.01 eV (0.6%), and more held layers by 0.07 eV (3.0%), where the percentages are of those energies' mean size. Its low work function can bring the program's warning of density in the vacuum, but 7.5 Å more vacuum moved the energies of NH₃, NH₂ and Br by at most 0.001 eV (0.1% of their binding). Vibrations are taken on a rigid slab, so by the reduced mass the stretch of a bond to one of its N, other than H's, can be a quarter or more too low.", "method": "Plane-wave PAW DFT in our DFT code. rev-vdW-DF2 made the structures and vibrations, from starts that learned potentials proposed, and r²SCAN+rVV10, optB88-vdW and RPBE are single points on those structures. optB88-vdW is close kin to rev-vdW-DF2, so their agreement shows little, and RPBE has no dispersion, so it binds large fragments too weakly. A star marks what is adsorbed. Each fragment is alone in its cell on a clean face, where a film that grows is crowded and rough. Energies are electronic, with no zero-point energy unless they say so. The slab is Hf40N40, with its lowest 40 atoms held, in a cell of 1.03 nm² by 22.5 Å, with a dipole correction. Its k-mesh is 2×2 shifted for structures and 3×3 for energies, which are extrapolated from a Gaussian smearing of 0.2 eV. Each energy had a search for lower electronic states. rev-vdW-DF2's also tested for a magnet, and the other methods have spin only where it found one. Wavenumbers are with the slab held still, so by the reduced mass the stretch of a bond to one of its atoms is too low, by up to about half where that atom is much the lighter. Reactants and products are each at their lowest found, and apart, from runs that aren't among those timed here. Atoms count as bonded within 1.22 times the sum of their covalent radii plus 0.1 Å, and hollows of different stacking aren't told apart.", "search": "The learned potential PET-MAD began 18 scans and 40 guesses with the bonds half made, and refined the lowest, which it also tried at 24 other places. Another learned potential climbed from 32 copies of the lowest tops. DFT tried 2 of the lowest paths, and a lower one may exist. Moves between sites and conformers are taken to be faster than the step. One calculator jumped between all these structures, which is the likely cause of any warning on its trajectory's energy.", "known_errors": ["Against 15 barriers of small molecules on Ru, Rh, Ir and NiAl, derived from measurements (three are those of functionals that match molecular beams, one of them RPBE), the mean absolute error was 0.41 eV (46% of the mean size) in rev-vdW-DF2, 0.50 (55%) in r²SCAN+rVV10, 0.35 (39%) in optB88-vdW and 0.16 (18%) in RPBE. On average rev-vdW-DF2 put the 7 from the gas 0.56 eV (77%) too low, the 5 splittings on the surface 0.29 eV (31%) too low and the 3 recombinations 0.28 eV (22%) too high. In rev-vdW-DF2, 29 differences between them of over 0.2 eV (0.87 on average) were 58% off, and 86% had the right sign. So rev-vdW-DF2 missed our pass mark (0.2 eV and 25%, with differences under 50% off and 85% right in sign). RPBE met it. Trends between faces are barely tested. No measured case had a halogen, a precursor or a large ligand, or was on Mo or a silicide.", "In all 26 whole reactions that were checked against tabulated enthalpies (of metal halides, carbonyls and RuO₄), all four methods put the way from the gaseous precursor to the film too far uphill, by a mean 1.6 to 1.9 eV a molecule (47% to 57% of the mean size). Their spread doesn't show this error, and how it's shared among the steps is unknown.", "A random 162 steps were searched again on PET-MAD alone, about three times as hard and from another seed. In rev-vdW-DF2 its top was over 0.1 eV lower (about 14% of a typical barrier) in 24, and that much higher in 11. Only 10 of the lower ones were converged saddles that lead to the products, and those were at most 0.5 eV lower.", "As a test of the program alone, VASP made r²SCAN+rVV10 single points on the same structures for 1099 steps of smaller fragments without spin. Its barriers differed from our DFT code's by a mean 0.004 eV (0.6% of their mean size), and by at most 0.03."], "outcome": "The top is a saddle that was converged on DFT's forces, with a negative curvature along its mode. DFT relaxations from its two sides gave the structures before and after it. Those could stop at 0.05 eV/Å, so either may be a shelf and no true minimum.", "top_above_the_reactants_eV": {"rev-vdW-DF2": 1.56, "r²SCAN+rVV10": 1.64, "optB88-vdW": 1.52, "RPBE": 1.57, "range": "0.12 eV, 8% of their mean size (0.12 eV without RPBE)"}, "reaction_energy_eV": {"rev-vdW-DF2": 1.42, "r²SCAN+rVV10": 1.3, "optB88-vdW": 1.36, "RPBE": 1.34, "range": "0.12 eV, 9% of their mean size (0.12 eV without RPBE)", "signs": "agree"}, "rates": {"about": "By transition-state theory, at kT/h over the highest in free energy of the top and the two sides, with no tunnelling, diffusion or count of equivalent paths. Where two fragments meet, a constant is per site, and is to be multiplied by both coverages. The adsorbate's atoms vibrate harmonically on a rigid slab, with imaginary modes and those under 50 cm⁻¹ raised to that, which understates the entropy of what is loosely bound.", "°C": [200, 300, 400], "forward": {"rev-vdW-DF2_zero_point_change_to_the_top_eV": -0.01, "rev-vdW-DF2_prefactor_over_the_top_at_300_°C_per_s": "5.3e+12", "log10_rate_constant_per_s": {"rev-vdW-DF2": [-3.8, -0.9, 1.1], "r²SCAN+rVV10": [-4.7, -1.6, 0.5], "optB88-vdW": [-3.4, -0.6, 1.4], "RPBE": [-3.9, -1.0, 1.1], "range": [1.3, 1.0, 0.9], "range_without_RPBE": [1.3, 1.0, 0.9]}}, "backward": {"rev-vdW-DF2_zero_point_change_to_the_top_eV": -0.02, "rev-vdW-DF2_prefactor_over_the_top_at_300_°C_per_s": "5.3e+12", "log10_rate_constant_per_s": {"rev-vdW-DF2": [11.5, 11.8, 11.9], "r²SCAN+rVV10": [9.3, 9.9, 10.4], "optB88-vdW": [11.2, 11.5, 11.7], "RPBE": [10.6, 11.0, 11.3], "range": [2.2, 1.9, 1.5], "range_without_RPBE": [2.2, 1.9, 1.5]}}}, "in_rev-vdW-DF2": {"apart": {"Hf(NH2)I*": "Hf to 4 Hf and 1 N; I to 1 Hf; N to 1 Hf", "HfI*": "Hf to 4 Hf and 1 N; I to 1 Hf", "NH2*": "N to 2 Hf"}, "along_the_path": {"before": {"eV_against_the_top_on_the_structures_mesh": -1.53, "parting_Hf1–N3_Å": 2.14, "bonded": "Hf to 4 Hf and 1 N; I to 1 Hf; N to 1 Hf"}, "top": {"eV_against_the_top_on_the_structures_mesh": 0.0, "parting_Hf1–N3_Å": 3.19, "bonded": "Hf to 4 Hf and 1 N; I to 1 Hf; N to 2 Hf"}, "after": {"eV_against_the_top_on_the_structures_mesh": -0.07, "parting_Hf1–N3_Å": 3.77, "bonded": "Hf to 4 Hf and 1 N; I to 1 Hf; N to 2 Hf"}}, "at_the_top": {"bonds_to_the_slab_Å": {"Hf1–N(s)": [2.1], "Hf1–Hf(s)": [3.02, 3.03, 3.15, 3.17], "I2–Hf(s)": [3.04], "N3–Hf(s)": [2.3, 2.56]}, "own_bonds_Å": {"Hf1–I2": 2.82, "N3–H4": 1.03, "N3–H5": 1.03}, "bader_charge_e": -0.63, "bader_charges_e": {"Hf1": 0.68, "I2": -0.64, "N3": -1.28, "H4": 0.3, "H5": 0.31}, "work_function_eV": {"clean": 2.87, "with_it": 3.14}, "d_band_centre_of_the_bonded_atoms_when_clean_eV": 1.44, "largest_move_of_a_slab_atom_Å": 0.21, "wavenumbers_cm-1": "140i 31 51 72 78 133 155 209 378 540 655 722 1474 3297 3399", "structure_Å": "Hf1 0.00 0.00 2.05; I2 2.42 -1.08 3.03; N3 -3.14 0.54 1.88; H4 -2.99 -0.33 2.41; H5 -3.42 1.27 2.56; Hf(s) 1.13 2.10 -0.01; Hf(s) 2.21 -0.95 -0.01; Hf(s) -1.94 1.09 0.00; Hf(s) -0.88 -2.01 -0.04; N(s) 0.12 0.05 -0.05; Hf(s) -4.83 0.09 0.01"}}, "run_times": ["a search for a fragment's poses with the learned potential PET-MAD (85 atoms): 353 s on 16 vCPUs (AMD EPYC).", "a search for a step's saddles with the learned potential PET-MAD (85 atoms): 1,022 s on 16 vCPUs (Intel Xeon).", "rev-vdW-DF2 search for a saddle and its ends in our DFT code, with the learned potential PET-MAD choosing the steps (85 atoms): 785 s on 16 vCPUs (Intel Xeon).", "rev-vdW-DF2 relaxation of a slab in our DFT code (80 atoms): 41 s on 16 vCPUs (AMD EPYC).", "rev-vdW-DF2 single point on a slab in our DFT code, with a search for lower electronic states, 3 runs (80 to 85 atoms): 29 to 457 s each on 16 vCPUs (AMD EPYC).", "r²SCAN+rVV10 single point on a slab in our DFT code, with a search for lower electronic states, 2 runs (80 to 85 atoms): 184 to 399 s each on 16 vCPUs (AMD EPYC, Intel Xeon).", "optB88-vdW single point on a slab in our DFT code, with a search for lower electronic states, 2 runs (80 to 85 atoms): 52 to 164 s each on 16 vCPUs (AMD EPYC, Intel Xeon).", "RPBE single point on a slab in our DFT code, with a search for lower electronic states, 2 runs (80 to 85 atoms): 51 to 77 s each on 16 vCPUs (AMD EPYC, Intel Xeon).", "searches for saddles and their ends with a learned potential, and not DFT (85 atoms): 31 s on one shared H100.", "rev-vdW-DF2 force constants of an adsorbate by finite differences in our DFT code (85 atoms): 841 s on 16 vCPUs (Intel Xeon)."]}